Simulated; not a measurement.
{"material": "amorphous Si₇₈P₂₂ oxide", "family": "silicate glasses and oxynitrides", "design": {"base": "Si", "second": "P", "second_percent": 22, "third": null, "third_percent": 0, "fourth": null, "fourth_percent": 0, "nitrogen": 0}, "nominal_atomic_percent": {"O": 67.85, "P": 7.07, "Si": 25.08}, "method": "One cell of this glass, which learned potentials quenched from the melt and DFT then relaxed. One cell's values scatter about the glass's. Springs kept the hot anions from pairing. So fast a quench leaves more disorder than a real glass has, and the composition may really crystallise or unmix. VASP then calculated the cells in r²SCAN+rVV10 at one k-point, without spin. A learned potential proposes how the ions follow a strain or a field, and directions in which it slides are pinned. That can leave one cell's modulus a fifth too high. The moduli are Voigt's averages, an upper bound. Neighbours are counted within 1.32 times the cation's usual distance to its three nearest anions, and their means are over the cations. The mean bond length averages each kind of bond's median. The formation energy is from the elements' crystals and molecules, with no correction. The electrons' responses are plain r²SCAN's. The spectrum is of independent electrons on a finer mesh, with the empty bands raised by HSE06's shift. Tauc's line is fitted where α is 30,000 to 200,000 per cm, and no gap is given where it ends well below the cells' lowest transitions. The index is at 633 nm, from ε∞ in a finite field, with that spectrum's dispersion.", "check_against_measurements": {"summary": "Against measurements on dense films and bulk glasses of oxides and oxynitrides, this method's mean error, and its root-mean-square error in a change, were: density 1% low and 5% (45 cases); Young's modulus 18% low and 21% (29 cases); index 1% high and 3% (34 cases); dielectric constant κ 3% low and 37% (76 cases); Tauc gap 13% low and 23% (31 cases, and 1 with no value). Over amorphous materials of all sorts, they were 1% high and 2% for 50 bond lengths, and 1% high and 13% for 53 coordination numbers. No formation energy or thermal conductivity was compared.", "properties": {"density": {"bar": "met", "least_change_taken_as_resolved": "12%"}, "Young's modulus": {"bar": "missed, with an error in a change of 21% (23% among films), against a bar of 11% and 64% for predicting no change", "least_change_taken_as_resolved": "26%"}, "refractive index": {"bar": "missed, with an error in a change of 4.1% among films, against a bar of 3.5% and 19% for predicting no change", "least_change_taken_as_resolved": "7%"}, "dielectric constant κ": {"bar": "missed, with an error in a change of 37% (45% among films), against a bar of 15% and 90% for predicting no change", "least_change_taken_as_resolved": "57%"}, "Tauc gap": {"bar": "missed, with an error in a change of 23%, against a bar of 9% and 39% for predicting no change", "least_change_taken_as_resolved": "26%"}, "mean bond length": {"bar": "missed, with an error in a change of 2.7% among films, against a bar of 2% and 22% for predicting no change", "least_change_taken_as_resolved": "4%"}, "mean coordination number": {"bar": "missed, with an error in a change of 13% (15% among films), against a bar of 10% and 69% for predicting no change", "least_change_taken_as_resolved": "17%"}}}, "atoms_in_the_cell": {"O": 70, "P": 8, "Si": 25}, "density_g_per_cm3": 2.352, "youngs_modulus_gpa": 64.884, "mean_coordination": 4.03, "mean_bond_length_angstrom": 1.598, "formation_energy_ev_per_atom": -2.786, "bulk_modulus_gpa": 35.562, "shear_modulus_gpa": 27.128, "failures": [], "structure_from_the_learned_potential": {"cubic_cell_side_angstrom": 11.392, "positions_angstrom": {"O": [[6.516, 10.421, 8.074], [8.433, 0.396, 9.442], [7.626, 8.522, 3.66], [0.952, 9.108, 4.875], [5.631, 3.363, 7.297], [11.191, 7.069, 0.812], [1.371, 0.384, 1.375], [0.112, 0.233, 4.551], [9.982, 2.035, 3.743], [8.949, 11.276, 4.507], [3.679, 2.641, 10.149], [5.186, 8.132, 4.353], [8.975, 9.582, 8.086], [0.411, 0.239, 9.564], [4.362, 5.035, 8.949], [8.669, 6.196, 7.229], [11.082, 10.154, 0.148], [7.737, 2.678, 8.271], [10.187, 8.633, 3.38], [11.065, 5.533, 5.896], [6.266, 5.912, 3.682], [11.155, 10.402, 6.852], [1.97, 2.907, 0.684], [4.201, 3.605, 4.116], [3.734, 6.177, 3.986], [10.835, 4.413, 3.522], [6.515, 10.368, 5.006], [10.415, 11.332, 2.376], [2.071, 9.833, 10.563], [3.266, 2.054, 6.192], [5.452, 0.97, 9.121], [6.802, 1.33, 6.396], [5.8, 2.454, 2.42], [7.774, 3.623, 5.897], [0.682, 6.813, 3.708], [11.338, 9.077, 9.104], [8.855, 7.452, 10.817], [3.142, 0.433, 8.247], [7.656, 3.391, 1.253], [10.24, 3.049, 1.493], [10.254, 2.004, 8.385], [9.174, 6.693, 4.708], [4.082, 6.519, 10.938], [8.784, 6.817, 2.019], [3.749, 4.985, 6.357], [1.113, 1.52, 7.316], [9.388, 5.109, 0.141], [10.523, 7.897, 6.803], [6.021, 5.951, 7.181], [7.08, 8.124, 6.287], [1.798, 4.61, 4.638], [0.996, 9.363, 2.351], [2.35, 4.9, 10.38], [4.729, 11.11, 6.628], [6.434, 7.541, 11.37], [4.787, 7.232, 2.043], [3.991, 0.221, 11.182], [5.135, 1.054, 4.382], [7.554, 9.499, 10.298], [0.855, 2.47, 2.897], [4.279, 9.055, 0.317], [9.036, 2.668, 10.572], [1.049, 2.783, 9.636], [2.184, 11.143, 6.006], [2.658, 6.945, 8.866], [7.136, 7.44, 8.957], [4.38, 9.859, 9.227], [5.346, 4.418, 0.824], [3.309, 1.637, 2.62], [5.949, 2.081, 11.389]], "P": [[7.047, 2.808, 6.859], [10.83, 3.024, 2.899], [6.104, 3.203, 1.099], [3.301, 5.947, 9.702], [5.106, 6.785, 3.518], [2.569, 1.001, 6.936], [7.51, 7.963, 10.36], [10.124, 0.398, 3.844]], "Si": [[4.57, 2.203, 3.456], [7.848, 10.393, 8.905], [0.285, 10.585, 1.569], [1.944, 1.801, 1.834], [0.381, 1.613, 8.749], [3.649, 10.1, 10.64], [2.273, 3.29, 10.54], [10.501, 9.21, 7.728], [4.855, 7.576, 0.475], [6.616, 8.791, 4.875], [5.812, 0.281, 5.597], [0.55, 10.138, 10.158], [9.043, 3.609, 0.459], [0.761, 10.525, 5.602], [8.854, 1.92, 9.16], [4.924, 11.058, 8.247], [0.428, 5.413, 4.472], [9.727, 6.637, 0.675], [4.738, 1.476, 10.453], [4.922, 4.823, 7.432], [8.917, 7.619, 3.404], [9.84, 6.572, 6.174], [3.392, 4.789, 4.807], [7.243, 6.941, 7.366], [0.382, 8.404, 3.516]]}}, "structure_relaxed_by_dft": {"cubic_cell_side_angstrom": 11.348, "positions_angstrom": {"O": [[6.495, 10.36, 8.055], [8.387, 0.408, 9.418], [7.584, 8.462, 3.631], [0.995, 8.988, 4.809], [5.588, 3.376, 7.32], [11.153, 7.196, 0.929], [1.365, 0.377, 1.372], [0.184, 0.168, 4.494], [9.957, 1.96, 3.81], [8.997, 11.128, 4.591], [3.636, 2.662, 10.059], [5.164, 8.098, 4.382], [8.972, 9.557, 8.061], [0.441, 0.238, 9.492], [4.332, 5.082, 8.948], [8.618, 6.121, 7.231], [11.003, 10.15, 0.124], [7.706, 2.698, 8.237], [10.143, 8.567, 3.379], [11.017, 5.451, 5.894], [6.233, 5.883, 3.71], [11.165, 10.307, 6.793], [1.9, 2.898, 0.637], [4.234, 3.61, 4.116], [3.706, 6.16, 3.999], [10.746, 4.349, 3.527], [6.527, 10.343, 4.971], [10.351, 11.264, 2.382], [2.065, 9.8, 10.563], [3.279, 2.013, 6.118], [5.437, 0.98, 9.069], [6.75, 1.355, 6.383], [5.839, 2.506, 2.389], [7.688, 3.652, 5.87], [0.66, 6.714, 3.666], [11.322, 9.021, 9.066], [8.819, 7.372, 10.794], [3.146, 0.425, 8.185], [7.55, 3.622, 1.098], [10.075, 2.951, 1.555], [10.205, 1.966, 8.298], [9.125, 6.626, 4.706], [4.021, 6.561, 10.92], [8.744, 6.731, 2.02], [3.68, 4.953, 6.364], [1.127, 1.491, 7.233], [9.573, 5.082, 0.163], [10.473, 7.818, 6.79], [5.952, 5.969, 7.142], [7.101, 8.104, 6.274], [1.783, 4.531, 4.598], [0.995, 9.32, 2.314], [2.314, 4.923, 10.347], [4.732, 11.044, 6.583], [6.406, 7.512, 11.338], [4.783, 7.215, 2.074], [3.971, 0.268, 11.137], [5.144, 1.049, 4.316], [7.565, 9.448, 10.274], [0.819, 2.444, 2.862], [4.295, 9.071, 0.368], [9.037, 2.676, 10.52], [1.027, 2.808, 9.523], [2.224, 11.048, 5.96], [2.615, 6.972, 8.847], [7.115, 7.399, 8.942], [4.359, 9.826, 9.212], [5.14, 4.423, 0.858], [3.32, 1.705, 2.556], [5.906, 2.162, 11.311]], "P": [[6.99, 2.829, 6.843], [10.742, 2.959, 2.922], [6.025, 3.283, 1.062], [3.258, 5.98, 9.687], [5.079, 6.758, 3.546], [2.576, 0.966, 6.864], [7.493, 7.916, 10.34], [10.117, 0.328, 3.87]], "Si": [[4.591, 2.226, 3.414], [7.834, 10.35, 8.876], [0.267, 10.54, 1.554], [1.928, 1.807, 1.802], [0.383, 1.604, 8.662], [3.641, 10.086, 10.631], [2.23, 3.308, 10.461], [10.485, 9.147, 7.688], [4.834, 7.574, 0.512], [6.608, 8.763, 4.866], [5.803, 0.29, 5.555], [0.553, 10.099, 10.115], [9.025, 3.632, 0.442], [0.816, 10.4, 5.542], [8.822, 1.924, 9.11], [4.906, 11.01, 8.209], [0.411, 5.338, 4.461], [9.741, 6.633, 0.709], [4.709, 1.515, 10.383], [4.868, 4.834, 7.427], [8.876, 7.549, 3.4], [9.791, 6.491, 6.17], [3.368, 4.757, 4.8], [7.211, 6.908, 7.346], [0.384, 8.306, 3.437]]}}, "run_times": ["melt and quench on the learned potential PET-MAD-S 1.6, 6 runs (96 to 103 atoms): 3,250 to 7,016 s each on 4 vCPUs (AMD EPYC, Intel Xeon).", "r²SCAN+rVV10 relaxation in VASP, 6 runs (96 to 103 atoms): 324 to 518 s each on 16 vCPUs (AMD EPYC, Intel Xeon).", "r²SCAN response to a field in VASP, 4 runs (96 to 103 atoms): 623 to 1,949 s each on 16 vCPUs (AMD EPYC, Intel Xeon).", "r²SCAN response to a field in VASP (again, by damped steps, as the Born charges had missed their sum rule), 3 runs (99 to 103 atoms): 948 to 2,749 s each on 16 vCPUs (AMD EPYC, Intel Xeon).", "r²SCAN+rVV10 force constants in VASP, 4 runs (96 to 103 atoms): 485 to 705 s each on 16 vCPUs (AMD EPYC, Intel Xeon).", "r²SCAN+rVV10 elastic constants in VASP, 6 runs (96 to 103 atoms): 597 to 1,178 s each on 16 vCPUs (AMD EPYC).", "HSE06 levels in VASP, 4 runs (96 to 103 atoms): 113 to 207 s each on 16 vCPUs (AMD EPYC, Intel Xeon).", "r²SCAN optical spectrum in VASP, 4 runs (96 to 103 atoms): 426 to 812 s each on 16 vCPUs (AMD EPYC, Intel Xeon)."]}